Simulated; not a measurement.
{"formula": "Ba2CaAg2S4", "space_group": "C2/m", "property": "band gap under pressure", "method": {"name": "r²SCAN+rVV10, from cells of slightly less and more volume with the shape and atoms relaxed, at 0 K", "program": "dft", "known_error": "In our tests of r²SCAN on nine mostly stiff crystals without moments, the gap's dE/d ln V was on average 1.0 eV from the measured one and its dE/dP 7 meV per GPa, though a soft crystal's error per GPa can be many times that."}, "notes": ["The remaining notes are on the crystal's structure and ground state.", "r²SCAN+rVV10 puts Cu's and Ag's filled d levels too high, so such a compound's gap is typically 0.6 to 1.1 eV too narrow, and can close."], "caution": "Some of these results are doubtful; see the notes after them.", "values": {"gap_slope_with_pressure_meV_per_GPa": 14.4, "gap_slope_with_log_volume_eV": -0.81, "least_direct_gap_slope_with_log_volume_eV": -0.81, "hydrostatic_bulk_modulus_GPa": 56.7}, "structure": {"cell": {"a": 15.235, "b": 4.078, "c": 7.508, "beta": 110.78}, "sites": [["Ag", "4i", 0.3194, 0, 0.0029], ["Ba", "4i", 0.1305, 0, 0.566], ["Ca", "2a", 0, 0, 0], ["S", "4i", 0.206, 0, 0.2236], ["S", "4i", 0.4834, 0, 0.2521]], "relaxed_in": "r²SCAN+rVV10", "starting_structure": "a calculated one from the Alexandria database"}, "ground_state": {"method": "r²SCAN+rVV10", "program": "dft", "energy_above_hull_meV_per_atom": 29, "band_gap_eV": 1.85, "magnetic_order": "none"}, "notes_on_the_results": {"notes": ["With 2% less and more volume (steps of 0.02 in ln V), and the shape and atoms relaxed, the pressure changes by +1.18 and −1.08 GPa, which is a bulk modulus of 56.7 GPa. Each 1% of volume changes a by 0.39%, b by 0.32% and c by 0.31%, and the angles too.", "The r²SCAN+rVV10 gap changes by +14 meV when squeezed and by −19 meV when stretched, so dE/d ln V is −0.81 eV and dE/dP is 14.4 meV per GPa.", "The gap stays direct, so the least direct gap has nearly the same slope.", "A slope of under 1 eV in the volume is within the method's error, so even its sign is unsure."]}, "run_times": {"this_property": ["r²SCAN+rVV10 relaxation in a fixed cell, 7 runs (9 atoms, 200 k-points): from 10 s (2 steps) to 16 s (4 steps) on 16 vCPUs, summing to 89 s.", "r²SCAN+rVV10 single point with band energies, 3 runs (9 atoms, 48 k-points): from 11 s (bands at 47 k-points) to 16 s (bands at 44 k-points) on 4 vCPUs (AMD EPYC), summing to 38 s.", "Together these used 26 vCPU-minutes."]}}